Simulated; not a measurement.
{"formula": "Ca19Ag8N7", "space_group": "Fm-3m", "property": "surface energy and work function", "of": {"face": "(3 1 1)", "terminations": ["2 Ca (out of Ca7Ag), with Ag at 0.21 Å, N at 0.60 Å, Ca5Ag (out of Ca7Ag) at 1.44 Å and 2 N at 2.12 Å beneath it as cut", "2 Ca (out of Ca7Ag), with Ag at 0.21 Å, N at 0.60 Å, N at 0.69 Å, Ca5Ag (out of Ca7Ag) at 1.44 Å and 2 N at 2.12 Å beneath it as cut"]}, "method": {"name": "r²SCAN on a slab", "program": "dft", "known_error": "In our r²SCAN tests, work functions were 0.2 eV too low on average and up to 0.7 (37 faces of 16 crystals), and five elements' mean surface energies within 21% of measurement; compounds' are untested."}, "notes": ["The surface stress is rough: in our test on one face of a metal, it went from 0.8 to 1.9 N/m with the mesh and the thickness.", "The cut isn't flat, but goes round some atoms.", "The cut breaks 28.8 Ca–Ag (3.44 to 3.64 Å) and 2.9 Ca–N (2.33 to 2.39 Å) bonds per nm², for the two new faces together.", "The slab's two sides differ, so its energy and stress are their means, and any pair of numbers is in the order of the terminations.", "The slab is bare and stoichiometric. A learned potential (PET-OMat) chose its cut and starting positions, from which r²SCAN relaxed it, with its middle held. A reconstruction may have been missed, and no other thickness was tried."], "caution": "Some of these results are doubtful; see the notes after them.", "values": {"mean_surface_energy_J_per_m2": 0.8, "work_function_eV": [3.0, 3.0], "mean_tensile_surface_stress_averaged_over_directions_N_per_m": -0.1, "outer_atoms_move_out_from_slab_middle_A": [{"Ca": 0.05}, {"Ca": 0.03}]}, "structure": {"cell": {"a": 14.475}, "sites": [["Ca", "4a", 0, 0, 0], ["Ca", "24e", 0.3349, 0, 0], ["Ca", "48h", 0, 0.1648, 0.1648], ["Ag", "32f", 0.3223, 0.3223, 0.3223], ["N", "4b", 0.5, 0.5, 0.5], ["N", "24e", 0.174, 0, 0]], "relaxed_in": "r²SCAN", "starting_structure": "a measured one from the Crystallography Open Database", "slab": {"atoms": 102, "thickness_A": 13.1, "surface_cell": {"a": 10.23, "b": 17.73, "gamma": 106.8}}}, "ground_state": {"method": "r²SCAN", "program": "dft", "energy_above_hull_meV_per_atom": 54, "magnetic_order": "none"}, "notes_on_the_results": {"notes": ["Relaxing forms new Ag–N bonds of 2.19 Å.", "It moves N atoms by up to 2.3 Å, so the values are of a face that has rearranged, and may no longer end as it was cut.", "Another cut of this face gives 0.72 J/m², as the mean of its two sides.", "The remaining notes are on the crystal's structure and ground state.", "Its volume ends 5% smaller than in the measured structure from which it began, which is beyond the usual error."]}, "run_times": {"this_property": ["The learned potential PET-OMat, first guess at the structure, which DFT may not use (34 atoms): 10 s on 4 vCPUs (Intel Xeon).", "The learned potential PET-OMat, screening and relaxations of candidate slabs, 4 runs: from 62 s (at most 112 atoms, 1 face) to 4.3 min (at most 180 atoms, 4 faces) on 16 vCPUs (AMD EPYC), summing to 9.6 min.", "r²SCAN relaxation in a fixed cell, 4 runs (16 k-points, cell with vacuum, 5 steps): from 58 s (68 atoms) to 5.8 min (102 atoms) on 16 vCPUs (AMD EPYC), summing to 13 min.", "r²SCAN single point, 7 runs: from 63 s (68 atoms, 36 k-points, cell with vacuum) to 7.9 min (102 atoms, 36 k-points, cell with vacuum) on 16 vCPUs (AMD EPYC), summing to 24 min.", "Together these used 13 vCPU-hours.", "These runs were for 4 cuts of its faces together."]}}